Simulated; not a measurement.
{"series": "dissociative adsorption, as the site changes (reaction: SiH₄(g) → SiH₃* + H*; crystal: GaN; face: (10-10); cover of the other sites: none)", "what_changes": "the site", "about": "These values are gathered from the members' own records, and the series may have further members that aren't given here. A pair of members is compared in the methods that have both. The methods disagree on it if two put it in opposite orders, each by more than any stated margin, and it's otherwise too close to tell if one is within that margin. Signs are counted likewise. A percentage is null where the mean size is within the margin. Agreement between methods doesn't show that they're right.", "quantities": [{"quantity": "the adsorption energy, in eV", "methods_and_checks": ["Plane-wave PAW DFT on slabs in the DFT code, with no zero-point terms. A learned potential proposed the structures, r²SCAN+rVV10 converged them, and any other method is a single point on those. This sort of step missed our check against measurements. Against 3 measured activation energies of hydrides' and HCl's sticking on Si(001) and Ge(001), with zero-point terms added and the lowest of our mechanisms for each, r²SCAN+rVV10 was off by 0.33 eV on average (98% of their mean size), and too low in each. On the same structures the error was 0.26 eV (77%) in HSE06-D3(BJ), 0.21 eV (62%) in rev-vdW-DF2, 0.19 eV (57%) in RPBE. An apparent activation energy of sticking is only a rough measure of the saddle's energy from the gas. RPBE has no dispersion term, so can put a state that dispersion binds, as it does a large adsorbed molecule, far too high. The methods' agreement is therefore also counted without it."], "members": [{"member": "at two bonded surface atoms (bare Ga and bare N)", "r²SCAN+rVV10": -0.49, "HSE06-D3(BJ)": -0.57, "rev-vdW-DF2": -0.41, "RPBE": 0.05, "ωB97M-V": -0.49}, {"member": "at two top atoms that face each other across a trough (bare Ga and bare N)", "r²SCAN+rVV10": -0.49, "HSE06-D3(BJ)": -0.57, "rev-vdW-DF2": -0.41, "RPBE": 0.05, "ωB97M-V": -0.49}], "agreement": {"margin": 0.03, "all methods but RPBE": {"on_each_member's_sign": {"agree": 2, "disagree": 0}, "on_each_pair's_order": {"agree": 0, "disagree": 0, "too_close_to_tell": 1}}, "all methods": {"on_each_member's_sign": {"agree": 0, "disagree": 2}, "on_each_pair's_order": {"agree": 0, "disagree": 0, "too_close_to_tell": 1}}, "HSE06-D3(BJ) against r²SCAN+rVV10": {"on_each_member's_sign": {"agree": 2, "disagree": 0}, "on_each_pair's_order": {"agree": 0, "disagree": 0, "too_close_to_tell": 1}, "mean_difference": -0.08, "mean_absolute_difference_as_percent_of_the_mean_size": 16.3, "mean_absolute_difference_in_changes_between_members_as_percent_of_their_mean_size": null}, "rev-vdW-DF2 against r²SCAN+rVV10": {"on_each_member's_sign": {"agree": 2, "disagree": 0}, "on_each_pair's_order": {"agree": 0, "disagree": 0, "too_close_to_tell": 1}, "mean_difference": 0.08, "mean_absolute_difference_as_percent_of_the_mean_size": 16.3, "mean_absolute_difference_in_changes_between_members_as_percent_of_their_mean_size": null}, "ωB97M-V against r²SCAN+rVV10": {"on_each_member's_sign": {"agree": 2, "disagree": 0}, "on_each_pair's_order": {"agree": 0, "disagree": 0, "too_close_to_tell": 1}, "mean_difference": 0.0, "mean_absolute_difference_as_percent_of_the_mean_size": 0.0, "mean_absolute_difference_in_changes_between_members_as_percent_of_their_mean_size": null}, "RPBE against r²SCAN+rVV10": {"on_each_member's_sign": {"agree": 0, "disagree": 2}, "on_each_pair's_order": {"agree": 0, "disagree": 0, "too_close_to_tell": 1}, "mean_difference": 0.54, "mean_absolute_difference_as_percent_of_the_mean_size": 110.2, "mean_absolute_difference_in_changes_between_members_as_percent_of_their_mean_size": null}}}, {"quantity": "the reaction energy, in eV", "methods_and_checks": ["Plane-wave PAW DFT on slabs in the DFT code, with no zero-point terms. A learned potential proposed the structures, r²SCAN+rVV10 converged them, and any other method is a single point on those. This sort of step missed our check against measurements. Against 3 measured activation energies of hydrides' and HCl's sticking on Si(001) and Ge(001), with zero-point terms added and the lowest of our mechanisms for each, r²SCAN+rVV10 was off by 0.33 eV on average (98% of their mean size), and too low in each. On the same structures the error was 0.26 eV (77%) in HSE06-D3(BJ), 0.21 eV (62%) in rev-vdW-DF2, 0.19 eV (57%) in RPBE. An apparent activation energy of sticking is only a rough measure of the saddle's energy from the gas. RPBE has no dispersion term, so can put a state that dispersion binds, as it does a large adsorbed molecule, far too high. The methods' agreement is therefore also counted without it."], "members": [{"member": "at two bonded surface atoms (bare Ga and bare N)", "r²SCAN+rVV10": -2.53, "HSE06-D3(BJ)": -2.66, "rev-vdW-DF2": -2.28, "RPBE": -1.61, "ωB97M-V": -2.6}, {"member": "at two top atoms that face each other across a trough (bare Ga and bare N)", "r²SCAN+rVV10": -1.86, "HSE06-D3(BJ)": -2.0, "rev-vdW-DF2": -1.61, "RPBE": -0.96, "ωB97M-V": -1.93}], "agreement": {"margin": 0.03, "all methods but RPBE": {"on_each_member's_sign": {"agree": 2, "disagree": 0}, "on_each_pair's_order": {"agree": 1, "disagree": 0}}, "all methods": {"on_each_member's_sign": {"agree": 2, "disagree": 0}, "on_each_pair's_order": {"agree": 1, "disagree": 0}}, "HSE06-D3(BJ) against r²SCAN+rVV10": {"on_each_member's_sign": {"agree": 2, "disagree": 0}, "on_each_pair's_order": {"agree": 1, "disagree": 0}, "mean_difference": -0.135, "mean_absolute_difference_as_percent_of_the_mean_size": 6.2, "mean_absolute_difference_in_changes_between_members_as_percent_of_their_mean_size": 1.5}, "rev-vdW-DF2 against r²SCAN+rVV10": {"on_each_member's_sign": {"agree": 2, "disagree": 0}, "on_each_pair's_order": {"agree": 1, "disagree": 0}, "mean_difference": 0.25, "mean_absolute_difference_as_percent_of_the_mean_size": 11.4, "mean_absolute_difference_in_changes_between_members_as_percent_of_their_mean_size": 0.0}, "ωB97M-V against r²SCAN+rVV10": {"on_each_member's_sign": {"agree": 2, "disagree": 0}, "on_each_pair's_order": {"agree": 1, "disagree": 0}, "mean_difference": -0.07, "mean_absolute_difference_as_percent_of_the_mean_size": 3.2, "mean_absolute_difference_in_changes_between_members_as_percent_of_their_mean_size": 0.0}, "RPBE against r²SCAN+rVV10": {"on_each_member's_sign": {"agree": 2, "disagree": 0}, "on_each_pair's_order": {"agree": 1, "disagree": 0}, "mean_difference": 0.91, "mean_absolute_difference_as_percent_of_the_mean_size": 41.5, "mean_absolute_difference_in_changes_between_members_as_percent_of_their_mean_size": 3.0}}}]}